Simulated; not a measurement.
{"formula": "NbV3C2As2", "space_group": "P3m1", "property": "optical response and colour of a metal", "method": {"name": "r²SCAN", "program": "dft", "known_error": "In our tests on 21 metals, its reflectance near 633 nm missed the measured one by 4 percentage points in the median, but by 19 to 28 in copper, TiN and AuAl₂, and in an earlier test by 38 in VN."}, "notes": ["The spectrum is that of independent particles, without local fields or spin–orbit coupling. The free electrons' damping isn't calculated, but taken as 0.1 eV. The transitions between bands are smeared by 0.1 eV, and their lifetimes, which would smooth peaks and dips, are left out.", "A reflectance is a flat surface's at normal incidence, and the colour is that of its mirror reflection in daylight. They and ε are means over polarisations. The film is free-standing and has that mean ε, and the sunlight is AM1.5G. The sphere is far smaller than the wavelength, and a value for a range is a mean over photon energy. The dip is the lowest clear local minimum from 390 to 750 nm, and its place is only rough.", "The lowest plasmon is taken as the first energy at which ε₁ rises through zero with an ε₂ under 2, or under 5 if that zero is sharp. The strongest peak of energy loss can lie far higher. Over 8 eV ε₁ often grazes zero, so the plasmon can be many eV wide, and another zero could have counted. Its energy hasn't been tested against measurement."], "values": {"unscreened_plasma_energy_of_free_electrons_eV": 4.06, "least_unscreened_plasma_energy_over_polarisations_eV": 3.86, "polarisation_of_plasmon_and_onset": "along c", "lowest_plasmon_eV": 21.31, "interband_onset_eV": null, "reflectance_percent": {"450 nm": 43, "550 nm": 53, "633 nm": 56, "650 nm": 56}, "permittivity_at_633_nm": {"ε1": -1.6, "ε2": 22}, "dip_in_reflectance": {"wavelength_nm": 410, "reflectance_percent": 41}, "interband_ε2": {"0.5 eV": 39, "0.75 eV": 48, "1 eV": 49, "1.25 eV": 35, "1.5 eV": 30, "2 eV": 21, "3 eV": 11, "5 eV": 13}, "plasmonic_quality_−ε1/ε2_at_633_nm": 0.08, "colour_CIELAB": {"L*": 78, "a*": -1, "b*": 10, "C*": 10}, "sunlight_absorbed_by_an_opaque_piece_percent": 43, "daylight_through_a_10_nm_film_percent": 25, "width_of_hyperbolic_range_eV": 0.0, "absorption_of_a_small_sphere_in_water_um2_per_um3": {"400 to 700 nm": 14, "700 to 1350 nm": 4.5}, "mean_interband_ε2_from_800_to_2500_nm": 41}, "structure": {"cell": {"a": 3.174, "c": 11.4}, "sites": [["Nb", "1a", 0, 0, 0], ["V", "1a", 0, 0, 0.322], ["V", "1b", "1/3", "2/3", 0.4985], ["V", "1b", "1/3", "2/3", 0.8073], ["C", "1c", "2/3", "1/3", 0.4105], ["C", "1c", "2/3", "1/3", 0.8936], ["As", "1a", 0, 0, 0.6529], ["As", "1b", "1/3", "2/3", 0.1692]], "relaxed_in": "r²SCAN", "starting_structure": "a calculated one from the Open Quantum Materials Database"}, "ground_state": {"method": "r²SCAN", "program": "dft", "energy_above_hull_meV_per_atom": 41, "magnetic_order": "none"}, "notes_on_the_results": {"notes": ["The free electrons' plasma energy is 4.06 eV (3.9 across c and 4.4 along c). The plasmon is given for light polarised along c, where the crystal conducts best. That polarisation's ε₁ first rises through zero at 0.62 eV, but with an ε₂ of 42 that is too damped to count as a plasmon. The lowest zero that is sharp, or has little loss, is the plasmon at 21.31 eV.", "Up to 8 eV, the mean ε₂ of the transitions between bands has local peaks of 50 at 0.9 eV and 18 at 3.6 eV. For light polarised along c, the ε₂ of the transitions between bands is already over 1 at 0.3 eV, the lowest energy that is looked at, so no onset is given. A clear window, in which it stays under 1 just above the plasmon, is looked for only where the plasmon lies under 5 eV.", "At 633 nm, by axis, ε is 2.4 + 19i across c and −9.6 + 26i along c. Depending on the polarisation, it reflects 51% across c and 65% along c, a contrast of 14 points.", "Between 0.5 and 5 eV, a small sphere of it in water absorbs with its most prominent peak at 2.80 eV, where its cross-section for each volume is 18 μm² per μm³ and ε is −3.6 + 12i for the polarisation that absorbs most. By 5 eV that cross-section has risen further, to 39. The sphere's plasmon needs ε₁ near −3.5 and a small ε₂.", "From 1.21 eV to 3.07 eV, ε₁ is negative for one polarisation and positive for another, and that is the widest of several such stretches. But to count as hyperbolic it has to be larger in size than ε₂ in both, and no such range is 0.05 eV wide. Within that stretch it comes nearest at 2.63 eV, where ε is 4.5 + 11i across c and −5.5 + 14i along c."]}, "run_times": {"this_property": ["r²SCAN single point with independent-particle optics (8 atoms, 784 k-points, 100 bands, k·p interpolation between the k-points): 82 s on 4 vCPUs (AMD EPYC)."]}}